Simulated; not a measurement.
{"formula": "Sc2Si2O7", "space_group": "C2/m", "property": "point defect", "of": {"defect": "F on O's site", "site": ["O", "8j", 0.2359, 0.1575, 0.2131]}, "method": {"name": "r²SCAN supercell at one k-point, searched from several starting structures in PBEsol, corrected for its size, and set against HSE06's band edges", "program": "VASP 6.6.1, with our DFT code for the band edges and the permittivity, and pydefect 0.10.1 for the correction", "known_error": "Twenty donors' levels were 0.15 eV from measured ones on average, but the seven deeper than 0.1 eV were 0.4 off and the worst 1.4; formation energies were 0.5 eV off for Schottky and Frenkel pairs, nearly all in halides, and a like calculation of neutral oxygen vacancies was 0.8 eV off."}, "notes": ["The remaining notes are on the crystal's structure and ground state.", "The gap in r²SCAN is typically 20 to 30% too narrow, by our tests."], "caution": "Some of these results are doubtful; see the notes after them.", "values": {"host_band_gap_eV": 6.39, "stable_charges": [1, 0, -1], "transition_levels": [{"charges": "+1/0", "above_valence_band_eV": 5.16, "below_conduction_band_eV": 1.23, "kind": "electron localised at the defect"}, {"charges": "0/-1", "above_valence_band_eV": null, "below_conduction_band_eV": null}], "formation_energy_with_fermi_level_at_valence_band_top_eV": {"+1": -3.23, "0": 1.93, "-1": 7.24}, "formation_energy_with_fermi_level_in_mid_gap_eV": -0.03, "growth_for_these_energies": {"favours_the_defect": "most", "chemical_potentials_from_elements_at_0_K_eV": {"F": -4.65, "O": -4.53}, "in_equilibrium_with": ["elemental Si", "solid SiO₂ from the Materials Project", "solid ScF₃ from the Materials Project"]}, "unpaired_electrons": {"+1": 0, "0": 1, "-1": 0}, "capture_of_a_carrier": {"charge_before": 0, "captures": "hole", "zero_phonon_line_eV": 5.15, "relaxation_energy_eV": 1.08, "mean_phonon_energy_meV": 81, "huang_rhys_factor": 13.2, "classical_barrier_to_nonradiative_capture_eV": 3.87, "emission_peak_if_radiative_eV": 4.08, "emission_width_at_300_K_eV": 0.73}}, "structure": {"cell": {"a": 6.514, "b": 8.5, "c": 4.688, "beta": 102.81}, "sites": [["Sc", "4g", 0, 0.3097, 0], ["Si", "4i", 0.2239, 0, 0.408], ["O", "2c", 0, 0, 0.5], ["O", "4i", 0.3939, 0, 0.7204], ["O", "8j", 0.2359, 0.1575, 0.2131]], "relaxed_in": "r²SCAN", "starting_structure": "a measured one from the Crystallography Open Database"}, "ground_state": {"method": "r²SCAN", "program": "our DFT code", "energy_above_hull_meV_per_atom": 0, "magnetic_order": "none"}, "notes_on_the_results": {"notes": ["Charges from +1 to −1 were calculated, in a supercell of 88 atoms whose images lie 10.2 Å apart. There, at one mean-value k-point, away from Γ, VASP relaxed eleven defect structures with PBEsol, and then, with r²SCAN, the best at each charge that the defect held. A relaxation stops, often at its first step in the second functional, once it is predicted to gain under 4 meV more in the first or 8 meV in the second, and that gain is counted. One that runs out of steps may have up to 50 meV left. The size correction (after Kumagai and Oba) uses a static permittivity of 8.6 to 11.3 by axis. Of three sites it is on the one that is lowest at a charge of +1, by 0.09 and 0.33 eV in PBEsol. Its other charges were started only there, and on another site its levels may differ.", "Aligned by the mean electrostatic potential, HSE06's valence-band top lies 0.80 eV below r²SCAN's, and its conduction-band bottom 0.61 eV above r²SCAN's, whose gap is 4.98 eV with the supercell's settings. Unless it is said below, a deep level stays put while those edges move, so its depth changes by that edge's shift.", "At the level (+1/0) the electron is localised on a single Sc (one with 1 F and 5 O neighbours). Its energy is taken from the orbital that it fills, in the distorted cell with that orbital empty, since r²SCAN would spread it out, and moves with the conduction-band bottom from r²SCAN to HSE06. The level (0/−1) isn't settled, since if the localised electron comes out too deep, it comes out too near the conduction band. The crossing (+1/−1) doesn't depend on that, and lies 5.23 eV above the valence-band top.", "At a charge of +1, it has 1 Si at 1.69 Å and 2 Sc at 2.27 to 2.48 Å, where O had 1 Si at 1.63 Å and 2 Sc at 2.09 to 2.19 Å. At a charge of −1, it has 2 Sc at 2.01 to 2.19 Å and 1 O at 2.44 Å, where O had 1 Si at 1.63 Å, 2 Sc at 2.09 to 2.19 Å and 1 O at 2.58 Å (of which 1 Si is now 2.63 Å away), and lies 1.1 Å off the site, and one O atom has moved 0.9 Å away from the defect's site. At a charge of 0 the defect has the localised electron. 90% of its orbital is on one Sc. The Sc's 5 bonds to O, of 2.00 to 2.19 Å, lengthen by between 0.07 and 0.15 Å, and its bond to F, of 2.27 Å, lengthens by 0.02 Å.", "At a charge of 0 the defect can capture a hole from the valence-band top, which frees 5.15 eV. The atoms then move, by 1.6 amu^½ Å in mass-weighted distance, and give 1.08 eV to phonons, so the emission peaks at 4.08 eV. Of that relaxation, 0.37 eV is the correction for the cell's size, mostly for the ions' polarisation beyond it. The motion and its forces are only those within the cell. By the forces that set off that motion, the phonons' mean energy is 81 meV, and so the Huang–Rhys factor is 13. That makes the band 0.70 eV wide at half its height in the cold, and 0.73 eV at 300 K. The two states' parabolas cross 3.9 eV up, which is the classical barrier to capture without light. Any error in HSE06's gap passes into these energies. Stiff modes rule the phonons' mean energy, so the Huang–Rhys factor is a lower bound. The hole is taken from its band's edge, though by this method it first traps itself in this crystal, by 0.85 eV, which would lower the zero-phonon line by as much. In our tests in GaN, this method's emission peaks were 0.15 to 0.9 eV too low.", "By this method an electron also traps itself in the perfect crystal, by 0.48 eV, so no more than the rest of its depth binds it to the defect.", "These numbers aren't settled, and are only for information. Counted from the valence-band top, the runs put the level (0/−1) at 5.31 eV.", "F₂ and O₂ are taken as no richer than at 1000 K and 1 bar, and all else is at 0 K. With the Fermi level less than 3.23 eV above the valence-band top its energy is below zero, so it would form until it had pushed the Fermi level back.", "The charge 0 is stable by only 0.08 eV, which is within this method's error, so it may not be stable at all. Only the nearest neighbours are listed, so longer bonds may be left out. HSE06 often makes so wide a gap too narrow, by a few tenths of an eV or, in the widest, by over 2 eV, so levels may lie further from one edge or both than is given, and one just inside the true gap may be missed. The edges' error also passes into the formation energies of charged states, and of those with a shallow or localised carrier."]}, "run_times": {"this_property": ["Our DFT code, r²SCAN single point (11 atoms, 80 k-points): 6 s on 4 vCPUs (AMD EPYC).", "Our DFT code, HSE06 single point with band energies (11 atoms, 48 k-points, bands at 2 k-points): 16 s on 16 vCPUs (AMD EPYC).", "Our DFT code, r²SCAN single point with band energies (11 atoms, 144 k-points, bands at 4 k-points): 8 s on 4 vCPUs (AMD EPYC).", "Our DFT code, r²SCAN DFPT Γ-point phonons, permittivity and Born charges with their ground state (11 atoms, 80 k-points, further k-points of its own for the field's response): 67 s on 16 vCPUs (Intel Xeon).", "pydefect, finite-size charge corrections, 16 runs: 2 to 3 s each on 4 vCPUs (AMD EPYC), summing to 43 s.", "Its runs, timed or not, include those on the perfect crystal, and any on an element, but not those behind its hull of competing phases."]}}